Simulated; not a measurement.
{"formula": "Y8GeP3S4", "space_group": "R-3m", "property": "orbital make-up of the electronic states", "method": {"name": "r²SCAN, with Löwdin's projections of the states", "program": "our DFT code", "known_error": "In our tests on 61 crystals, our DFT code and VASP agreed within 0.05 eV on a centre and 1 point on a share nine times in ten, but another choice of orbitals often changes a share by 10 to 60% of itself, and typically moves a centre by 0.1 eV, or by 0.3 for an early metal's d and 0.7 for a metal's p."}, "notes": ["Our DFT code projects the states on free atoms' orbitals, made orthogonal by Löwdin's method, and our own script averages over energy, so counts and shares are approximate.", "A shell's centre is the mean energy of the middle 80% of its filled states, over all its element's atoms, and its marks are the means around their 10% and 90% points. Its count includes its share of the bonds, so a formally empty shell has one too.", "Energies are from the Fermi level, and states are counted down to −17 eV. A shell may have gaps between its marks, so its centre is a mean and needn't be a level. Weight in a distant band can pull a mark far out, and the centre too.", "Densities of states are of both spins, and are converged to about 5%, except beside narrow peaks and in dips. Those at the Fermi level are averaged over about 0.1 eV, so beside a steep edge they take in its tail.", "The rest of the states lies in shells that aren't named, such as most elements' outer s, or in no orbital, as between the atoms. Most metals' empty p shells aren't projected on, so their neighbours' counts and shares take in part of that weight.", "The d shell of Y is wide enough to take in part of the neighbours' states, so its weight in the filled states and at the Fermi level can be too high."], "structure": {"cell": {"a": 7.982, "c": 19.531}, "sites": [["Y", "6c", 0, 0, 0.2531], ["Y", "18h", 0.166, 0.834, 0.5856], ["Ge", "3a", 0, 0, 0], ["P", "9e", 0.5, 0, 0], ["S", "3b", 0, 0, 0.5], ["S", "9d", 0.5, 0, 0.5]], "relaxed_in": "r²SCAN", "starting_structure": "a calculated one from the Alexandria database"}, "values": {"filled_shells": {"Y 4d": {"electrons_per_atom": 2.0, "centre_eV": null, "lower_mark_eV": null, "upper_mark_eV": -0.7}, "Ge 4s": {"electrons_per_atom": 1.3, "centre_eV": -8.55, "lower_mark_eV": -8.6, "upper_mark_eV": -7.4}, "Ge 4p": {"electrons_per_atom": 3.2, "centre_eV": -1.96, "lower_mark_eV": -3.7, "upper_mark_eV": -1.4}, "P 3p": {"electrons_per_atom": 4.0, "centre_eV": -3.29, "lower_mark_eV": -4.4, "upper_mark_eV": -2.5}, "S 3p": {"electrons_per_atom": 4.7, "centre_eV": -5.09, "lower_mark_eV": -5.9, "upper_mark_eV": -3.9}}, "states_at_the_fermi_level_per_eV_per_atom": 0.29, "mean_states_per_eV_per_atom_in_ranges_from_the_fermi_level": {"−1.5 to 0 eV": 0.16, "−0.3 to 0 eV": 0.25, "0 to 0.3 eV": 0.32, "0 to 1.5 eV": 0.43}, "shares_at_the_fermi_level_percent": {"Y 4d": 81, "S 3p": 6, "P 3p": 5, "Ge 4p": 3, "the rest": 6}, "states_at_the_fermi_level_per_eV_per_atom_of_its_element": {"Y 4d": 0.46, "Ge 4s": 0.002, "Ge 4p": 0.13, "P 3p": 0.073, "S 3p": 0.064}}, "ground_state": {"method": "r²SCAN", "program": "our DFT code", "energy_above_hull_meV_per_atom": 7, "magnetic_order": "none"}, "notes_on_the_results": {"notes": ["Part of Y 4d lies far down, among the s bands, which pull its lower mark down to −9.9 eV, and can pull its centre too, which comes out at −3.76 eV, so neither is given as a value.", "Within 1.5 eV of the Fermi level the density of states, per eV and atom and averaged over about 0.1 eV, is highest (0.66) at the upper end of that range. Within 1.5 eV of the Fermi level it is lowest (0.052) at −1.15 eV."]}, "run_times": {"this_property": ["Our DFT code, r²SCAN single point with density of states (16 atoms, 6×6×6 k-mesh, 10×10×10 k-mesh for the density of states): 33 s on 16 vCPUs (AMD EPYC)."]}}